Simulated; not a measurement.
{"material": "amorphous Zr₀.₇B₀.₃O₁.₃₅N₀.₃₄ on 4H-SiC", "family": "amorphous insulators on GaN and silicon carbide", "design": {"channel": "4H-SiC", "host": "Zr", "guest": "B", "share": 0.3, "nitrogen": 0.2}, "what": "band alignment of amorphous Zr₀.₇B₀.₃O₁.₃₅N₀.₃₄ on 4H-SiC(0001)", "method": "The line-up is the mean of 10 stacks in r²SCAN, and the insulator's edges are the median of 6 vibrating cells in dielectric-dependent PBE0. All were quenched with the learned potential PET-MAD. The channel's edges are HSE06's, with spin–orbit coupling. The code is our DFT code, but for the channel's lattice and spin–orbit shift and the permittivity, which are VASP's. The interfaces are abrupt, with no interlayer. A stack has a gap if r²SCAN gives it over 0.3 eV at its one k-point. The others are averaged in, and the barriers are unsound if they are the majority. The optical permittivity is from r²SCAN in VASP.", "check_against_measurements": {"summary": "Barriers for holes were compared with 18 photoemission values from three groups, mostly of simple oxides on GaN. A change of insulator within one group's values was 0.63 eV off, against 1.03 eV for predicting no change, but among the metal oxides alone it was hardly better than predicting no change. Barriers for electrons failed the same check (1.6 eV off, no better than no change), and oxynitrides, the interface's own dipole and the other properties are unchecked.", "properties": {"barrier for holes": {"bar": "missed, with an error in a change of 0.63 eV, where 0.5 was allowed and predicting no change gives 1.03", "least_change_taken_as_resolved": "0.65 eV"}}, "failed": {"barrier for electrons": "an error in a change of 1.63 eV, against a bar of 0.50 and 1.60 for predicting no change"}}, "known_limit": "Against 12 measured cases on GaN and SiC, ten of this method's conduction edges were within about 0.8 eV, as often high as low. MgO's was about 3 eV too low, and that of an oxide of Al and Ti 1.5 eV too high. So a change in the barrier for electrons between insulators was no better than predicting none.", "caveats": ["By our own rule, a cell is partly crystallised if its cations' strongest Bragg peak is over half a perfect crystal's. Glassy ones have 0.15 to 0.4 of it, and some lie between.", "The hybrid's gaps of these glasses can miss those of real films by about 2 eV either way. Silica's is 9.9 eV against a measured 8.9 (Afanas'ev and Stesmans, 2000), and MgO's barriers on GaN are 2.3 eV for holes and 0.1 for electrons, against a measured 1.2 and 2.8 (Supardan and colleagues, 2019)."], "percent_of_stacks_with_a_gap": 100.0, "channel_gap_ev": 3.137, "values": {"electron_barrier_ev": 0.217, "hole_barrier_ev": 1.301, "insulator_gap_ev": 4.655, "density_g_cm3": 4.566, "optical_permittivity": 4.498}, "standard_errors_of_sampling": {"electron_barrier_ev": 0.129, "hole_barrier_ev": 0.135, "insulator_gap_ev": 0.095, "density_g_cm3": 0.055, "optical_permittivity": 0.076}, "partly_crystallised_but_counted_with_the_rest": {"stacks": "0 of 10", "cells_of_the_glass": "0 of 6"}, "definitions": "The barrier for holes is the channel's valence edge less the insulator's, and that for electrons is the insulator's conduction edge less the channel's. By our own rule, the glass's valence edge passes over one filled level for every 20 anions, which in oxides usually puts it 0.2 to 0.7 eV under the highest, and with nitrogen can put it further. Its conduction edge passes over up to as many empty levels that are spread over fewer than ten atoms.", "run_times": ["r²SCAN and HSE06 on the channel's crystal in our DFT code (8 atoms): 8 s on 16 vCPUs (Intel Xeon).", "melt, quench and vibrations of the glass with PET-MAD, 6 runs (107 atoms): 848 to 1,834 s each on 4 vCPUs (AMD EPYC, Intel Xeon).", "r²SCAN relaxation of the glass in our DFT code, 6 runs (107 atoms): 286 to 743 s each on 16 vCPUs (Intel Xeon).", "levels of the glass in our DFT code, once with HSE06 and twice with dielectric-dependent PBE0, 6 runs (107 atoms): 267 to 460 s each on 16 vCPUs (Intel Xeon).", "melt and quench of the insulator on the channel with PET-MAD, 10 runs (286 atoms): 586 to 2,228 s each on 16 vCPUs (AMD EPYC, Intel Xeon).", "r²SCAN relaxation of the stack in our DFT code, 10 runs (382 atoms): 258 to 573 s each on 16 vCPUs (Intel Xeon)."]}